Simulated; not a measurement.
{"conductor": "RhAl (CsCl type)", "space_group": "Pm-3m (221)", "shape": "a free-standing (111) film with both faces ending in Al", "atoms_in_the_bare_cut's_repeat": "Al5Rh4", "nominal_thickness_nm_at_r²SCAN's_lattice": 0.77, "series": ["The (111) films of RhAl (CsCl type) with both faces ending in Al", "Conductors' bare films of about 0.7 nm in thickness"], "about": "The ballistic conductance counts the channels that are open along the current, with the atoms at rest. It's the most that this perfect periodic structure could pass, with ideal contacts, and isn't a resistivity: a real line conducts far less once it's longer than a mean free path, and roughness can scatter its surface's states most.", "method": "Plane-wave PAW DFT in VASP, in r²SCAN, PBEsol, RPBE and PBEsol+SOC, at 450 eV, with the datasets Al and Rh_pv, about 15 Å of vacuum and no dipole correction. The structure is r²SCAN's, and in PBEsol and RPBE it's scaled evenly to that method's own bulk volume, without being relaxed again. PBEsol+SOC adds spin–orbit coupling to PBEsol's converged potential, without further self-consistency. The self-consistent run, which gives the work function, has a Gaussian smearing of 0.06 eV, and k-points that span 60 Å or more. In its fixed potential we took the bands and their slopes at 592 k-points in r²SCAN, on a mesh that is 4 times as fine near the Fermi level. Our own script then continued each level linearly across its cell of that mesh, found the chemical potential at 300 K, and averaged the number of open channels over the electrons' energies. The bulk's values are calculated likewise, along the same direction. The nominal thickness is that of a layer that holds the conductor's atoms at the bulk's mean volume for an atom. The excess energy is at 0 K, over as much of the bulk crystal as its atoms make, with the rest as Al metal. That is a lower bound, as the conductor may form a richer compound before it can stand beside that element. 1 fΩ m² is 10⁻¹⁵ Ω m², and one quantum is 77.5 µS.", "structure_found_by": "It's a flat cut through the crystal. It keeps r²SCAN's bulk lattice along its plane, in the shortest repeat. PBEsol relaxed all its atoms, both as cut and from a shaken start with no symmetry. The shaken one ended no lower, to within 5 meV, so r²SCAN then relaxed the other. Longer repeats and other packings weren't searched, so it needn't be the lowest form, and a real film might reconstruct or break up. r²SCAN's relaxation has 0.1 eV of smearing, and k-points that span 40 Å or more. With those it also tried a start with parallel moments and one with mixed signs. No moment of 0.1 μB stayed that lowers the cell by 3 meV, so the final runs start with no spin.", "tests": "Our sums gave free electrons' exact conductance within 1% in one, two and three dimensions, but they can miscount at a node or a small gap, usually upwards, unless the mesh there is very fine. Several metals' bulk conductances are within about 1% of those that a second code, our DFT code, gave by another method, and CoSi's and CuAl2's within 3%. A finer mesh moved most tested bulks' by at most about 1%. In seven films, of Cu, Ru, Mo, NiAl, MoP, CoSi and NbAs, a cutoff of 600 eV, 5 Å more vacuum, denser k-points or a finer mesh for the bands moved r²SCAN's conductance by at most 1.1%, its excess energy by 0.4% and its work function by 0.03 eV (0.7%). ", "lab_check": "The conductance hasn't been checked against measurements. The work functions missed our check, on 24 clean faces of ten elements, in films of 1.5 nm or more, against Derry, Kern and Worth's recommended values (as arXiv:1902.07811 quotes them). On average r²SCAN's were 0.28 eV (5.9%) off, PBEsol's 0.20 eV (4.2%) and RPBE's 0.41 eV (8.7%), mostly too low, where our mark was 5%. Their changes between faces were 38 to 43% off, against a mark of 35%, though about 89% had the right sign.", "results": {"r²SCAN": {"ballistic_conductance_along": {"[10-1]": {"in_quanta_of_2e2_over_h_per_nm_of_width": 5.75, "per_area_of_the_cross_section_per_fOhm_m2": 0.576, "the_bulk's_per_fOhm_m2": 0.412, "over_the_bulk's": 1.4, "quanta_with_the_chemical_potential_shifted_by_eV": {"-0.2": 6.24, "-0.1": 5.87, "+0.1": 5.96, "+0.2": 6.21}, "conductivity_over_the_bulk's_if_all_states_had_one_lifetime": 1.3}, "[1-21]": {"in_quanta_of_2e2_over_h_per_nm_of_width": 5.78, "per_area_of_the_cross_section_per_fOhm_m2": 0.579, "the_bulk's_per_fOhm_m2": 0.426, "over_the_bulk's": 1.36, "quanta_with_the_chemical_potential_shifted_by_eV": {"-0.2": 6.31, "-0.1": 5.99, "+0.1": 5.93, "+0.2": 6.18}, "conductivity_over_the_bulk's_if_all_states_had_one_lifetime": 1.3}}, "density_of_states_at_the_chemical_potential_per_eV_and_atom_of_the_conductor": 0.269, "the_bulk's_density_of_states": 0.217, "work_function_eV": 4.63, "excess_energy_eV_per_atom": 0.347, "excess_energy_per_nominal_surface_J_m2": 1.63}, "PBEsol": {"lengths_scaled_by": 0.9982, "ballistic_conductance_along": {"[10-1]": {"in_quanta_of_2e2_over_h_per_nm_of_width": 5.76, "per_area_of_the_cross_section_per_fOhm_m2": 0.578, "the_bulk's_per_fOhm_m2": 0.423, "over_the_bulk's": 1.37, "quanta_with_the_chemical_potential_shifted_by_eV": {"-0.2": 6.2, "-0.1": 5.86, "+0.1": 5.99, "+0.2": 6.25}, "conductivity_over_the_bulk's_if_all_states_had_one_lifetime": 1.27}, "[1-21]": {"in_quanta_of_2e2_over_h_per_nm_of_width": 5.83, "per_area_of_the_cross_section_per_fOhm_m2": 0.585, "the_bulk's_per_fOhm_m2": 0.437, "over_the_bulk's": 1.34, "quanta_with_the_chemical_potential_shifted_by_eV": {"-0.2": 6.26, "-0.1": 5.99, "+0.1": 6.0, "+0.2": 6.26}, "conductivity_over_the_bulk's_if_all_states_had_one_lifetime": 1.27}}, "density_of_states_at_the_chemical_potential_per_eV_and_atom_of_the_conductor": 0.285, "the_bulk's_density_of_states": 0.233, "work_function_eV": 4.58, "excess_energy_eV_per_atom": 0.356, "excess_energy_per_nominal_surface_J_m2": 1.68}, "RPBE": {"lengths_scaled_by": 1.0138, "ballistic_conductance_along": {"[10-1]": {"in_quanta_of_2e2_over_h_per_nm_of_width": 5.67, "per_area_of_the_cross_section_per_fOhm_m2": 0.56, "the_bulk's_per_fOhm_m2": 0.42, "over_the_bulk's": 1.33, "quanta_with_the_chemical_potential_shifted_by_eV": {"-0.2": 5.96, "-0.1": 5.76, "+0.1": 5.91, "+0.2": 6.19}, "conductivity_over_the_bulk's_if_all_states_had_one_lifetime": 1.24}, "[1-21]": {"in_quanta_of_2e2_over_h_per_nm_of_width": 5.72, "per_area_of_the_cross_section_per_fOhm_m2": 0.566, "the_bulk's_per_fOhm_m2": 0.434, "over_the_bulk's": 1.3, "quanta_with_the_chemical_potential_shifted_by_eV": {"-0.2": 6.02, "-0.1": 5.89, "+0.1": 5.92, "+0.2": 6.2}, "conductivity_over_the_bulk's_if_all_states_had_one_lifetime": 1.24}}, "density_of_states_at_the_chemical_potential_per_eV_and_atom_of_the_conductor": 0.3, "the_bulk's_density_of_states": 0.254, "work_function_eV": 4.42, "excess_energy_eV_per_atom": 0.295, "excess_energy_per_nominal_surface_J_m2": 1.35}, "PBEsol+SOC": {"lengths_scaled_by": 0.9982, "ballistic_conductance_along": {"[10-1]": {"in_quanta_of_2e2_over_h_per_nm_of_width": 5.61, "per_area_of_the_cross_section_per_fOhm_m2": 0.563, "the_bulk's_per_fOhm_m2": 0.422, "over_the_bulk's": 1.33, "quanta_with_the_chemical_potential_shifted_by_eV": {"-0.2": 6.03, "-0.1": 5.56, "+0.1": 5.92, "+0.2": 6.21}, "conductivity_over_the_bulk's_if_all_states_had_one_lifetime": 1.23}, "[1-21]": {"in_quanta_of_2e2_over_h_per_nm_of_width": 5.68, "per_area_of_the_cross_section_per_fOhm_m2": 0.57, "the_bulk's_per_fOhm_m2": 0.436, "over_the_bulk's": 1.31, "quanta_with_the_chemical_potential_shifted_by_eV": {"-0.2": 6.11, "-0.1": 5.7, "+0.1": 5.94, "+0.2": 6.23}, "conductivity_over_the_bulk's_if_all_states_had_one_lifetime": 1.23}}, "density_of_states_at_the_chemical_potential_per_eV_and_atom_of_the_conductor": 0.287, "the_bulk's_density_of_states": 0.234}}, "agreement_on_the_conductance_per_area": {"[10-1]": {"range_across_methods_as_percent_of_their_mean": 3, "it_is": "above the bulk's in every method"}, "[1-21]": {"range_across_methods_as_percent_of_their_mean": 3, "it_is": "above the bulk's in every method"}}, "inside_the_film": {"about": "In r²SCAN. The shares of the conductance along [10-1] weigh each state by its projections on the atoms' spheres, which favour d orbitals.", "layers": 9, "spacings_of_the_top_layers_in_the_bulk_and_here_A": [[0.86, 0.822], [0.86, 0.661], [0.86, 1.041]], "percent_of_the_conductance_by_layer_from_the_top": [["Al", 5.0], ["Rh", 22.4], ["Al", 2.8], ["Rh", 18.8], ["Al", 1.9], ["Rh", 18.8], ["Al", 2.8], ["Rh", 22.4], ["Al", 5.0]]}, "structure_in_r²SCAN": {"repeat_A": [[4.2107, 0.0, 0.0], [2.1054, 3.6466, 0.0]], "currents'_directions": {"[10-1]": [1.0, 0.0, 0.0], "[1-21]": [0.0, -1.0, 0.0]}, "atoms_A": [["Al", 2.105, 1.216, 7.63], ["Rh", 4.211, 2.431, 8.453], ["Al", 0.0, 0.0, 9.114], ["Rh", 2.105, 1.216, 10.155], ["Al", 4.211, 2.431, 10.95], ["Rh", 0.0, 0.0, 11.745], ["Al", 2.105, 1.216, 12.786], ["Rh", 4.211, 2.431, 13.447], ["Al", 0.0, 0.0, 14.27]]}, "run_times": ["r²SCAN relaxation of a bulk crystal, in VASP, 4 runs (1 to 2 atoms): 12 to 41 s each on 16 vCPUs (AMD EPYC, Intel Xeon).", "r²SCAN bands of a bulk crystal, in VASP (2 atoms): 330 s on 16 vCPUs (AMD EPYC).", "PBEsol relaxation of a bulk crystal, in VASP, 4 runs (1 to 2 atoms): 6 to 13 s each on 16 vCPUs (AMD EPYC).", "PBEsol bands of a bulk crystal, in VASP (2 atoms): 99 s on 16 vCPUs (AMD EPYC).", "RPBE relaxation of a bulk crystal, in VASP, 4 runs (1 to 2 atoms): 6 to 17 s each on 16 vCPUs (AMD EPYC, Intel Xeon).", "RPBE bands of a bulk crystal, in VASP (2 atoms): 109 s on 16 vCPUs (AMD EPYC).", "PBEsol bands with spin–orbit coupling of a bulk crystal, in VASP (2 atoms): 433 s on 16 vCPUs (AMD EPYC).", "PBEsol relaxation of a film, in VASP, 2 runs (9 atoms): 46 to 310 s each on 16 vCPUs (AMD EPYC, Intel Xeon).", "r²SCAN relaxation of a film, in VASP (9 atoms): 124 s on 16 vCPUs (Intel Xeon).", "r²SCAN single point of a film, in VASP, 2 runs (9 atoms): 263 to 303 s each on 16 vCPUs (AMD EPYC).", "r²SCAN bands of a film, in VASP (9 atoms): 3,109 s on 16 vCPUs (Intel Xeon).", "r²SCAN single point of a bulk crystal, in VASP, 2 runs (1 to 2 atoms): 20 to 68 s each on 16 vCPUs (AMD EPYC, Intel Xeon).", "PBEsol bands of a film, in VASP (9 atoms): 967 s on 16 vCPUs (Intel Xeon).", "PBEsol single point of a bulk crystal, in VASP, 2 runs (1 to 2 atoms): 5 to 27 s each on 16 vCPUs (AMD EPYC, Intel Xeon).", "RPBE bands of a film, in VASP (9 atoms): 1,020 s on 16 vCPUs (AMD EPYC).", "RPBE single point of a bulk crystal, in VASP, 2 runs (1 to 2 atoms): 32 to 37 s each on 16 vCPUs (AMD EPYC).", "PBEsol bands with spin–orbit coupling of a film, in VASP (9 atoms): 8,608 s on 16 vCPUs (Intel Xeon)."]}